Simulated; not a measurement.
{"formula": "CaS3O10", "space_group": "P2_1/c", "property": "point defect", "of": {"defect": "Gd on Ca's site"}, "method": {"name": "r²SCAN supercell at one k-point, searched from several starting structures in PBEsol, corrected for its size, and set against HSE06's band edges, with the 4f electrons of Gd held in the core, as many as Gd³⁺ has", "program": "VASP 6.6.1, with our DFT code for the band edges and the permittivity, and pydefect 0.10.1 for the correction", "known_error": "This sort of defect wasn't checked systematically, but donors' levels deeper than 0.1 eV were 0.4 eV from measured ones on average, and anion vacancies' 0.6 eV; any level at which the 4f shell of Gd gains or loses an electron is missing, and so is any charge that needs one; formation energies were 0.5 eV off for Schottky and Frenkel pairs, nearly all in halides, and a like calculation of neutral oxygen vacancies was 0.8 eV off."}, "notes": ["Charges from +1 to −1 were calculated, in a supercell of 112 atoms whose images lie 12.4 Å apart. There, at one mean-value k-point, away from Γ, VASP relaxed twelve defect structures with PBEsol, and then, with r²SCAN, the best at each charge that the defect held. A relaxation stops, often at its first step in the second functional, once it is predicted to gain under 4 meV more in the first or 8 meV in the second, and that gain is counted. One that runs out of steps may have up to 50 meV left. The size correction (after Kumagai and Oba) uses a static permittivity of 5.3 to 6.1 by axis.", "Only the nearest neighbours are listed, so longer bonds may be left out.", "The remaining notes are on the crystal's structure and ground state.", "The gap in r²SCAN is typically 20 to 30% too narrow, by our tests."], "caution": "Some of these results are doubtful; see the notes after them.", "structure": {"cell": {"a": 8.425, "b": 9.075, "c": 12.935, "beta": 128.83}, "sites": [["Ca", "4e", 0.2259, 0.2253, 0.0228], ["S", "4e", 0.0556, 0.0763, 0.2128], ["S", "4e", 0.2961, 0.612, 0.1388], ["S", "4e", 0.3533, 0.6645, 0.502], ["O", "4e", 0.0078, 0.5759, 0.6728], ["O", "4e", 0.0918, 0.6552, 0.0795], ["O", "4e", 0.1182, 0.1609, 0.1497], ["O", "4e", 0.1646, 0.1045, 0.3511], ["O", "4e", 0.1784, 0.6497, 0.3488], ["O", "4e", 0.3196, 0.5644, 0.5716], ["O", "4e", 0.328, 0.0423, 0.6338], ["O", "4e", 0.3299, 0.6721, 0.0273], ["O", "4e", 0.4526, 0.6863, 0.26], ["O", "4e", 0.4608, 0.1578, 0.9793]], "relaxed_in": "r²SCAN", "starting_structure": "a calculated one from the Materials Project"}, "values": {"stable_charges": null, "transition_levels": null}, "ground_state": {"method": "r²SCAN", "program": "our DFT code", "energy_above_hull_meV_per_atom": 0, "magnetic_order": "none"}, "notes_on_the_results": {"notes": ["The band edges are HSE06's, by our DFT code, 7.3 eV apart. Aligned by the mean electrostatic potential, HSE06's valence-band top lies 0.86 eV below r²SCAN's, and its conduction-band bottom 0.53 eV above r²SCAN's, whose gap is 5.89 eV with the supercell's settings. Unless it is said below, a deep level stays put while those edges move, so its depth changes by that edge's shift.", "The defect's levels aren't settled, since at a charge of −1 the whole cell rearranged. Started from the same rearrangement, the perfect supercell gains nothing that matters in PBEsol, so the rearrangement is the defect's own, and reaches too far for this cell.", "The study goes on without counting those runs of the defect, so none of the numbers below is settled. As the Fermi level rises through the gap, the defect's charge goes from +1 to 0, then −1. (+1/0) lies 3.85 eV above the valence-band top and 3.42 eV below the conduction-band bottom. (0/−1) lies 3.94 eV above the valence-band top and 3.34 eV below the conduction-band bottom. A missing state could only deepen the donor level.", "At a charge of +1, it has 8 O at 2.34 to 2.60 Å, where Ca had 8 O at 2.38 to 2.70 Å. At a charge of 0, with one unpaired electron and 98% of the atoms' spin on one S and three O, it has 8 O at 2.32 to 2.45 Å, where Ca had 8 O at 2.38 to 2.70 Å, and 2 O atoms have moved 1.9 to 2.0 Å off their sites. At a charge of −1, it has 8 O at 2.13 to 2.58 Å, where Ca had 8 O at 2.38 to 2.70 Å, and lies 0.3 Å off the site, and 2 O atoms have moved 2.0 to 2.1 Å off their sites.", "Formation energy, not settled: 0.54 eV with the Fermi level in mid-gap (−3.10 eV at the valence-band top and −2.58 eV at the conduction-band bottom), under the conditions of growth that favour the defect most, with chemical potentials, counted from the elements at 0 K, of −10.72 eV for Gd and −9.18 eV for Ca, in equilibrium with solid SO₃ from the Materials Project, solid SO₂ from the Materials Project and solid Gd₂(SO₄)₃ (structure by analogy). Where the energy is below zero, the defect would form until it had moved the Fermi level.", "At a charge of 0 the defect can capture a hole from the valence-band top, which frees 3.85 eV. Its luminescence isn't settled, since its levels aren't, so these numbers are only for information. The atoms then rearrange, by 14.1 amu^½ Å in mass-weighted distance, and give 3.28 eV to phonons, so the emission peaks at 0.57 eV. Of that relaxation, 0.30 eV is the correction for the cell's size, mostly for the ions' polarisation beyond it. The motion and its forces are only those within the cell. An atom moves by 1.5 Å or more, so that distance is too long if a like site lies nearer. By the forces that set off that motion, the phonons' mean energy is 31 meV, and so the Huang–Rhys factor is 107. That makes the band 0.75 eV wide at half its height in the cold, and 1.02 eV at 300 K. The two states' parabolas cross 0.02 eV up, which is the classical barrier to capture without light. Any error in HSE06's gap passes into these energies.", "At a charge of −1 at least one starting structure didn't settle, or rearranged the whole cell, and is left out. The 4f electrons of Gd are held in the core, so any band edge, level or trapping that they would bring is left out.", "These further numbers aren't settled. Another state at a charge of −1 isn't counted, since the whole cell rearranged. If it is counted, then by r²SCAN's own states, at +1, 0 and −1, (+1/−1) lies 3.49 eV below the conduction-band bottom."]}, "run_times": {"this_property": ["Our DFT code, r²SCAN single point (56 atoms, 12 k-points): 20 s on 4 vCPUs (Intel Xeon 6975P-C).", "Our DFT code, HSE06 single point with band energies (56 atoms, 8 k-points, bands at 1 k-point): 3.1 min on 32 vCPUs (AMD EPYC).", "Our DFT code, r²SCAN single point with band energies (56 atoms, 36 k-points, bands at 4 k-points): 16 s on 16 vCPUs (AMD EPYC).", "Our DFT code, r²SCAN DFPT Γ-point phonons, permittivity and Born charges with their ground state (56 atoms, 12 k-points, further k-points of its own for the field's response): 3.6 min on 16 vCPUs (AMD EPYC).", "pydefect, finite-size charge corrections, 14 runs: 2 to 3 s each on 4 vCPUs (AMD EPYC), summing to 33 s.", "Its runs, timed or not, include those on the perfect crystal, and any on an element, but not those behind its hull of competing phases."]}}